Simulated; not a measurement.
{"series": "Guests making the same hops into vacancies of amorphous Ru₅₀Zr₅₀, in which only the guest changes", "guest": "K", "host": "amorphous Ru₅₀Zr₅₀", "what": "One K atom on a site of Ru or Zr, hopping into a vacancy of that site's element beside it. A real glass needn't diffuse by vacancies, which can close up, above all when it's warm.", "method": "Plane-wave PAW DFT in our DFT code, in neutral cells at the host's own lattice, with a Gaussian smearing of 0.1 eV and no vibrational terms. r²SCAN relaxed the atoms to about 0.025 eV/Å, and ran climbing-image elastic bands to 0.06, at the one k-point (¼, ¼, ¼) and without the program's default test that a top has only one unstable direction. Its energies are single points with a search for lower electronic states, on a shifted 2×2×2 mesh, with a smooth cutoff centred on 510 eV, and are extrapolated to no smearing. PBEsol and RPBE have the same structures, scaled to the host's volume in that functional, with no relaxation or search of their own, so a very low barrier can come out negative. They start from r²SCAN's state, or for a foreign guest from V to Ni afresh, with a moment on it.", "search": "The learned potential PET-MAD-S 1.6 tried 24 random vacancies, each with up to three of its nearest like atoms. 14 stayed open at both ends of a hop with a barrier, and each took its easiest such hop. r²SCAN ran 12 of them for the host's own atom, and these are among those that it confirmed. So they aren't a fair sample of all its sites, and probably favour that atom over a guest. A guest starts from that atom's band. The potential also relaxed three bowed paths for it, and r²SCAN ran the lowest that went another way, if that was about as low. Other neighbours' hops, and the vacancy's way back round the guest, weren't tried.", "definitions": "The substitution energy is that of exchanging a host atom for the guest, with both elements as reservoirs. It and the binding count from any lower state to which the host relaxed once its atom was put back (host_settled_by_eV). A vacancy's formation energy is against its own element too. The binding is positive where the guest makes the vacancy cheaper to form. The barrier is the path's top over its start. The activation over the host's own atom is the guest's barrier, less that atom's on the same hop and less the binding. An element's reference is its crystal, relaxed in each functional: body-centred cubic K; hexagonal close-packed Ru; hexagonal close-packed Zr. A rate is (kT/h) exp(−barrier/kT), with that prefactor assumed, for a guest that is already at the start. It ignores the hop back, and so is no rate of diffusion. Neighbours lie within 0.45 Å of the sum of the two covalent radii. Charges and volumes are Bader's, and are null where the program warned of unstable basins at or beside the guest, and for Be, whose charges proved erratic. Moments are Hirshfeld's, and in a host that is otherwise no magnet a small one on the cell alone may be an artefact. atoms_near lists those within 3.6 Å of the guest, by their x, y and z from it in Å. band is at the one k-point, and gives each image's distance of the guest from its start in Å, and its energy in eV. Of the other bands, an unfinished one was usually stopped as too high, so its top is no saddle, and one to no well ends under 0.05 eV below its top. band's_warnings are the program's own codes. estimated_change_at_a_relaxed_volume_eV comes from the pressures and the bulk modulus, and isn't included in any value.", "lab_check": "This missed its check. In 14 cases in glasses of metals alone, changes between guests in the main method's mean activation over the host's own atom were set against those in measured activation energies of diffusion (Hahn et al., 1987; Dörner and Mehrer, 1991; Sharma et al., 1994; Faupel et al., 2003). They were off by a mean of 0.28 eV, or 99% of their measured size, and 3 of the 6 over 0.3 eV had the right sign. No barrier, binding, substitution energy or vacancy's energy was checked by itself.", "known_errors": "Sites differ, and one guest's barriers in one host scatter by a median 60% of their mean. A missed path leaves a barrier too high. Twice as many bowed paths from another seed moved 48 barriers by a mean of 0.000 eV (0.0% of their mean size). Going from the one k-point to the mesh moved 1309 barriers of voids and vacancies by a mean of 0.05 eV (5% of their mean size), and a 3×3×3 mesh then moved 16 voids' barriers by a mean of 0.02 eV (1% of their mean size). VASP's r²SCAN, on the same structures, differed from 23 barriers by a mean of 0.005 eV (0.5% of their mean size). The test of a top's order left 13 voids' barriers unchanged, 12 of them in metallic glasses. Three more, in trial cells of nitrides, gave no comparison, as the repeat found a lower start. No larger cell was tried.", "the_host": {"cells": "3 periodic cells with no surface, chosen from four or five for a low energy and no strong Bragg peak, though so small a cell can be partly ordered or demixed. Learned potentials quenched them from the melt (NEP89, under 1 GPa, at about 7 and 30 K/ps; PET-MAD-S 1.6 at about 50 K/ps). The learned PET-MAD-S 1.6 annealed each briefly and kept whichever of 570 or more local disturbances, swaps of unlike atoms among them, lowered it, and r²SCAN relaxed it to about zero stress. Such a glass can still settle further, and a deposited film can be more porous, less pure or crystalline.", "atoms_in_a_cell": {"Ru": 50, "Zr": 50}, "in_r²SCAN_without_spin": {"density_g_cm3": 8.82, "one_cell's_rough_bulk_modulus_GPa": 170, "states_at_the_Fermi_level_per_eV_and_atom": 0.71}}, "over_the_hops": {"on_Ru_sites": {"substitution_energy_eV": {"count": 3, "mean": {"r²SCAN": 4.5, "PBEsol": 4.33, "RPBE": 4.6}, "r²SCAN's_range": [3.83, 5.39], "r²SCAN's_standard_error": 0.47, "methods'_agreement_beyond_0.05_eV": {"on_each_member's_sign": {"agree": 3, "disagree": 0}, "on_each_pair's_order": {"agree": 3, "disagree": 0}}}, "binding_to_the_vacancy_eV": {"count": 3, "mean": {"r²SCAN": 1.07, "PBEsol": 0.99, "RPBE": 1.08}, "r²SCAN's_range": [0.53, 1.38], "r²SCAN's_standard_error": 0.27, "methods'_agreement_beyond_0.05_eV": {"on_each_member's_sign": {"agree": 3, "disagree": 0}, "on_each_pair's_order": {"agree": 3, "disagree": 0}}}, "barrier_eV": null, "activation_over_the_host's_own_atom_eV": null}, "on_Zr_sites": {"substitution_energy_eV": {"count": 1, "mean": {"r²SCAN": 4.45, "PBEsol": 4.46, "RPBE": 4.46}, "methods'_agreement_beyond_0.05_eV": {"on_each_member's_sign": {"agree": 1, "disagree": 0}}}, "binding_to_the_vacancy_eV": null, "barrier_eV": null, "activation_over_the_host's_own_atom_eV": null}}, "hops": [{"hop": 1, "cell": 1, "between_sites_of": "Ru", "no_barrier": "From both sites the guest relaxed to within 1 Å of one place, so it makes no hop between them.", "doubts": ["At the start, the guest lies over 1 Å from its place in the hop of the host's own atom."], "substitution_energy_eV": {"r²SCAN": 3.83, "PBEsol": 3.7, "RPBE": 3.92}, "binding_to_the_vacancy_eV": {"r²SCAN": 1.38, "PBEsol": 1.35, "RPBE": 1.39}, "barrier_of_the_host's_own_atom_eV": {"r²SCAN": 0.53, "PBEsol": 0.56, "RPBE": 0.5}, "vacancy's_formation_energy_with_no_guest_eV": {"r²SCAN": 1.42, "PBEsol": 1.46, "RPBE": 1.37}, "in_r²SCAN": {"with_no_vacancy": {"distance_from_the_site_Å": 0.9, "neighbours": {"Ru": {"count": 6, "shortest_Å": 2.82, "mean_Å": 3.16}, "Zr": {"count": 10, "shortest_Å": 3.0, "mean_Å": 3.53}}, "charge_e": 0.53, "volume_Å³": 15.4, "moment_μB": 0.0}, "at_the_start": {"neighbours": {"Ru": {"count": 5, "shortest_Å": 3.17, "mean_Å": 3.46}, "Zr": {"count": 9, "shortest_Å": 2.98, "mean_Å": 3.48}}, "charge_e": 0.59, "volume_Å³": 17.5, "moment_μB": 0.0, "atoms_near": "Zr -0.27 2.94 -0.35; Ru 1.53 -2.02 1.90; Zr 1.94 -2.52 -0.80; Ru -2.93 -1.48 -0.07; Zr 0.83 1.29 2.90; Ru -3.14 1.13 -0.30; Zr -1.35 -2.42 1.90; Zr -2.03 -0.86 -2.59; Zr 0.98 0.40 -3.25"}}}, {"hop": 2, "cell": 1, "between_sites_of": "Ru", "no_barrier": "From both sites the guest relaxed to within 1 Å of one place, so it makes no hop between them.", "substitution_energy_eV": {"r²SCAN": 4.29, "PBEsol": 4.17, "RPBE": 4.45}, "binding_to_the_vacancy_eV": {"r²SCAN": 1.3, "PBEsol": 1.17, "RPBE": 1.24}, "barrier_of_the_host's_own_atom_eV": {"r²SCAN": 1.02, "PBEsol": 1.01}, "vacancy's_formation_energy_with_no_guest_eV": {"r²SCAN": 0.53, "PBEsol": 0.53, "RPBE": 0.5}, "in_r²SCAN": {"with_no_vacancy": {"distance_from_the_site_Å": 0.6, "neighbours": {"Ru": {"count": 6, "shortest_Å": 2.82, "mean_Å": 3.36}, "Zr": {"count": 8, "shortest_Å": 2.84, "mean_Å": 3.18}}, "charge_e": 0.46, "volume_Å³": 15.1, "moment_μB": 0.0}, "at_the_start": {"neighbours": {"Ru": {"count": 7, "shortest_Å": 3.4, "mean_Å": 3.75}, "Zr": {"count": 9, "shortest_Å": 2.89, "mean_Å": 3.32}}, "charge_e": 0.52, "volume_Å³": 17.0, "moment_μB": 0.0, "atoms_near": "Zr 1.65 -1.45 -1.89; Zr -2.70 -0.98 -0.72; Zr -1.60 2.43 0.69; Zr 2.50 1.52 0.78; Zr -0.15 -3.07 1.29; Ru 1.06 1.40 2.92; Zr -1.16 -0.22 3.25; Ru 2.54 -2.46 0.41"}}}, {"hop": 3, "cell": 2, "between_sites_of": "Zr", "no_barrier": "From both sites the guest relaxed to within 1 Å of one place, so it makes no hop between them.", "no_binding": "The guest's places with and without the vacancy are 1.3 Å apart, so the difference between two sites might count as binding.", "substitution_energy_eV": {"r²SCAN": 4.45, "PBEsol": 4.46, "RPBE": 4.46}, "barrier_of_the_host's_own_atom_eV": {"r²SCAN": 0.35, "PBEsol": 0.32, "RPBE": 0.33}, "vacancy's_formation_energy_with_no_guest_eV": {"r²SCAN": 3.12, "PBEsol": 3.28, "RPBE": 2.94}, "in_r²SCAN": {"with_no_vacancy": {"distance_from_the_site_Å": 0.3, "neighbours": {"Ru": {"count": 8, "shortest_Å": 3.02, "mean_Å": 3.17}, "Zr": {"count": 8, "shortest_Å": 3.08, "mean_Å": 3.41}}, "charge_e": 0.56, "volume_Å³": 15.2, "moment_μB": 0.0}, "at_the_start": {"neighbours": {"Ru": {"count": 8, "shortest_Å": 2.85, "mean_Å": 3.22}, "Zr": {"count": 7, "shortest_Å": 3.19, "mean_Å": 3.57}}, "charge_e": 0.6, "volume_Å³": 16.2, "moment_μB": 0.0, "atoms_near": "Ru -2.72 -0.13 -0.85; Ru 0.74 -2.04 2.07; Ru -1.14 2.78 -0.15; Ru 2.48 0.20 1.85; Zr -0.99 -3.03 -0.09; Ru 1.24 -1.92 -2.25; Zr 1.13 2.69 1.35; Ru 3.11 1.21 -0.56; Zr -1.51 1.26 -2.76; Zr 2.87 -1.94 0.32; Ru 0.44 0.22 3.55"}}}, {"hop": 4, "cell": 3, "between_sites_of": "Ru", "no_barrier": "From both sites the guest relaxed to within 1 Å of one place, so it makes no hop between them.", "substitution_energy_eV": {"r²SCAN": 5.39, "PBEsol": 5.13, "RPBE": 5.44}, "binding_to_the_vacancy_eV": {"r²SCAN": 0.53, "PBEsol": 0.45, "RPBE": 0.61}, "barrier_of_the_host's_own_atom_eV": {"r²SCAN": 1.46, "PBEsol": 1.49, "RPBE": 1.38}, "vacancy's_formation_energy_with_no_guest_eV": {"PBEsol": 0.85, "RPBE": 0.92}, "in_r²SCAN": {"with_no_vacancy": {"distance_from_the_site_Å": 0.6, "neighbours": {"Ru": {"count": 6, "shortest_Å": 2.81, "mean_Å": 3.39}, "Zr": {"count": 9, "shortest_Å": 2.75, "mean_Å": 3.21}}, "charge_e": 0.42, "volume_Å³": 14.9, "moment_μB": 0.0}, "at_the_start": {"neighbours": {"Ru": {"count": 5, "shortest_Å": 3.49, "mean_Å": 3.66}, "Zr": {"count": 8, "shortest_Å": 2.84, "mean_Å": 3.2}}, "charge_e": 0.46, "volume_Å³": 16.9, "moment_μB": 0.0, "atoms_near": "Zr 2.72 -0.01 -0.81; Zr -1.33 -2.40 -0.79; Zr -2.70 0.95 -1.15; Zr 0.23 2.85 -1.18; Zr 1.57 1.42 2.30; Zr 0.26 -1.43 2.84; Zr -2.74 -0.27 1.88; Ru -0.11 3.21 1.36; Ru 2.80 -1.80 1.17"}}}], "run_times": ["r²SCAN relaxations and elastic bands in our DFT code, for a hop into a vacancy, 5 runs (99 atoms): 20 to 54 s each on one H100.", "searches for lower electronic states, and single points in r²SCAN, PBEsol and RPBE, in our DFT code, 6 runs (99 to 100 atoms): 42 to 120 s each on one H200.", "a search for paths on the learned potential PET-MAD-S 1.6, 4 runs (99 atoms): 42 to 58 s each on 4 vCPUs (Intel Xeon).", "searches for lower electronic states, and single points in r²SCAN, PBEsol and RPBE, in our DFT code, 9 runs (99 to 100 atoms): 37 to 50 s each on one H100.", "r²SCAN relaxations in our DFT code, of a guest on the host's site, 4 runs (100 atoms): 235 to 434 s each on 8 vCPUs (AMD EPYC 9755).", "r²SCAN relaxations and elastic bands in our DFT code, for a hop into a vacancy, 3 runs (99 atoms): 30 to 33 s each on one H200.", "r²SCAN relaxation of an element's crystal in our DFT code, 3 runs (1 to 2 atoms): 8 to 12 s each on 8 vCPUs (AMD EPYC).", "PBEsol relaxation of an element's crystal in our DFT code, 3 runs (1 to 2 atoms): 7 to 9 s each on 8 vCPUs (AMD EPYC).", "RPBE relaxation of an element's crystal in our DFT code, 3 runs (1 to 2 atoms): 8 to 9 s each on 8 vCPUs (AMD EPYC)."]}